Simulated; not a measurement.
{"formula": "K4BaSi3O9", "space_group": "Ama2", "property": "surface energy and band edges", "of": {"face": "(1 1 1)", "terminations": ["2 O, with O at 0.25 Å and O at 0.36 Å beneath it as cut", "O, with K at 0.98 Å beneath it as cut"]}, "method": {"name": "r²SCAN on a slab", "program": "dft"}, "notes": ["The cut breaks 18.1 K–O (2.63 to 3.51 Å), 3.2 Ba–O (2.54 to 2.68 Å) and 1.1 Si–O (1.66 Å) bonds per nm², for the two new faces together.", "The slab's two sides differ, so its energy and stress are their means, and any pair of numbers is in the order of the terminations.", "The slab is bare and stoichiometric. A learned potential (PET-OMat) chose its cut.", "The remaining notes are on the crystal's structure and ground state.", "The gap in r²SCAN is typically 20 to 30% too narrow, by our tests."], "caution": "Some of these results are doubtful; see the notes after them.", "values": {"mean_surface_energy_J_per_m2": null, "ionisation_energy_eV": null, "electron_affinity_eV": null}, "structure": {"cell": {"a": 11.141, "b": 8.117, "c": 11.974}, "sites": [["K", "4a", 0, 0, 0], ["K", "4a", 0, 0, 0.4725], ["K", "4b", 0.25, 0.0496, 0.6876], ["K", "4b", 0.25, 0.2422, 0.9696], ["Ba", "4b", 0.25, 0.0033, 0.2255], ["Si", "4b", 0.25, 0.2725, 0.4274], ["Si", "8c", 0.0266, 0.3028, 0.246], ["O", "4a", 0, 0, 0.7172], ["O", "4b", 0.25, 0.0814, 0.4619], ["O", "4b", 0.25, 0.4079, 0.5235], ["O", "8c", 0.0856, 0.2248, 0.1362], ["O", "8c", 0.0923, 0.2782, 0.7971], ["O", "8c", 0.132, 0.3065, 0.3452]], "relaxed_in": "r²SCAN", "starting_structure": "a calculated one from the Materials Project", "slab": {"atoms": 102, "thickness_A": 17.3, "surface_cell": {"a": 7.23, "b": 13.28, "gamma": 78.4}}}, "ground_state": {"method": "r²SCAN", "program": "dft", "energy_above_hull_meV_per_atom": 0, "magnetic_order": "none"}, "notes_on_the_results": {"notes": ["Those differ slightly, which adds to the error of any difference between the runs, and can by itself fail a check.", "As cut, the slab has an electric field inside, from a polar cut or from charge that passes between its sides, and it wasn't relaxed. Another termination of this face needn't have one. Such a field tilts a slab's levels, and makes its energy depend on its thickness. So its figures are unreliable, and none is given as a value."], "on_the_method": {"known_error": "None applies, since it gives no value."}}, "run_times": {"this_property": ["The learned potential PET-OMat, first guess at the structure, which DFT may not use (34 atoms): 11 s on 4 vCPUs (AMD EPYC).", "The learned potential PET-OMat, screening and relaxations of candidate slabs, 6 runs: from 1.7 min (at most 128 atoms, 1 face) to 11 min (at most 128 atoms, 10 faces) on 16 vCPUs, summing to 28 min.", "r²SCAN single point, 15 runs: from 32 s (68 atoms, 9 k-points, cell with vacuum) to 11 min (102 atoms, 35 k-points, cell with vacuum) on 16 vCPUs, summing to 54 min.", "r²SCAN single point, 5 runs (34 atoms): from 52 s (3×3×3 k-mesh) to 85 s (30 k-points) on 4 vCPUs (Intel Xeon), summing to 5.3 min.", "r²SCAN relaxation in a fixed cell, 2 runs (9 k-points, cell with vacuum): 44 s (34 atoms, 9 steps) and 2.2 min (68 atoms, 10 steps) on 16 vCPUs (Intel Xeon).", "r²SCAN single point with band energies (68 atoms, 9 k-points, bands at 20 k-points, cell with vacuum): 90 s on 16 vCPUs (Intel Xeon).", "r²SCAN single point with band energies, 2 runs (34 atoms, bands at 1 k-point): 44 s (16 k-points) and 49 s (18 k-points) on 4 vCPUs (Intel Xeon).", "r²SCAN single point, 2 runs (102 atoms, cell with vacuum): 2.7 min (6 k-points) and 21 min (40 k-points) on 16 vCPUs.", "HSE06 single point with band energies (34 atoms, 16 k-points, bands at 1 k-point): 55 s on 16 vCPUs (Intel Xeon).", "Together these used 30 vCPU-hours.", "These runs were for 6 cuts of its faces together."]}}